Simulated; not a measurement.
{"formula": "RbLiSO4", "space_group": "P2_1/c", "property": "spin–orbit splittings at the band edges", "method": {"name": "r²SCAN with spin–orbit coupling", "program": "dft", "known_error": "In our tests on 11 semiconductors with no atom heavier than tellurium, r²SCAN's split-off energies were typically 5% under the measured ones (in Carrier and Wei, arXiv:cond-mat/0403409), while its gaps are usually too narrow, and its spin splittings have had only one test against measurement (Sakano et al., arXiv:1205.3005)."}, "notes": ["The bands, and so the gap, were made self-consistent with spin–orbit coupling, with no atom moved.", "The crystal has an inversion, which with time reversal keeps every level twofold, so no band's spins are split.", "Coordinates of k are in the reciprocal axes of the conventional cell.", "The remaining notes are on the crystal's structure and ground state.", "The gap in r²SCAN is typically 20 to 30% too narrow, by our tests."], "values": {"r²SCAN_gap_without_the_coupling_eV": 6.11, "r²SCAN_gap_with_the_coupling_eV": 6.11, "valence_top_at": "near k = (0.5, 0.25, 0)", "conduction_bottom_at": "Γ", "valence_spin_splitting_meV": 0, "valence_spin_splitting_coefficient_α_eV_Å": 0, "conduction_spin_splitting_meV": 0, "conduction_spin_splitting_coefficient_α_eV_Å": 0}, "structure": {"cell": {"a": 9.087, "b": 5.285, "c": 17.506, "beta": 90.08}, "sites": [["Rb", "4e", 0.2303, 0.248, 0.2514], ["Rb", "4e", 0.2694, 0.2383, 0.0013], ["Li", "4e", 0.0867, 0.7439, 0.9085], ["Li", "4e", 0.413, 0.746, 0.6586], ["S", "4e", 0.0799, 0.7456, 0.6015], ["S", "4e", 0.4197, 0.7443, 0.8515], ["O", "4e", 0.044, 0.0816, 0.8741], ["O", "4e", 0.0568, 0.0049, 0.6317], ["O", "4e", 0.0869, 0.7463, 0.0173], ["O", "4e", 0.2192, 0.64, 0.6315], ["O", "4e", 0.2818, 0.6391, 0.8832], ["O", "4e", 0.4098, 0.7484, 0.7674], ["O", "4e", 0.4429, 0.0055, 0.8803], ["O", "4e", 0.4548, 0.0832, 0.6243]], "relaxed_in": "r²SCAN", "starting_structure": "a calculated one from the Materials Project"}, "ground_state": {"method": "r²SCAN", "program": "dft", "energy_above_hull_meV_per_atom": 0, "magnetic_order": "none"}, "notes_on_the_results": {"notes": ["Without the coupling, neither edge is a threefold level that lies clear of the other bands, so no split-off energy is given."]}, "run_times": {"this_property": ["r²SCAN+SOC single point with band energies (56 atoms, 12 k-points, with a search for the band edges over many further k-points): 30 s on 16 vCPUs (AMD EPYC)."]}}